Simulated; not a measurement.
{"formula": "Au2Bi2Sb", "space_group": "R-3m", "property": "Mössbauer parameters", "of": {"nucleus": "121Sb"}, "method": {"name": "r²SCAN+rVV10", "program": "dft", "known_error": "In our tests its isomer shifts missed 16 measured ones by 0.5 mm/s on average, and its quadrupole couplings missed 83 measured ones of various elements, three of them Sb's, by 10% in the median."}, "notes": ["The parameters are for atoms at rest. Velocities are for the γ ray of 37.13 keV. The coupling is eQVzz, for the ground level's tabulated quadrupole moment Q of −543 mb (Stone, IAEA, INDC(NDS)-0833, 2021).", "The isomer shift is against InSb, from the density at the nucleus by a straight line that is fitted to the measured shifts of 16 sites. In our tests that line put InSb itself at +0.47 mm/s, and not at zero. How well it ranks similar crystals hasn't been tested.", "Spin–orbit coupling is left out, which can move the gradients at and beside Au, Bi and Sb. In our tests it moved some heavy elements' by next to nothing, and Bi's in Bi₂Se₃ by over half."], "caution": "Some of these results are doubtful; see the notes after them.", "values": {"sites": {"Sb": {"isomer_shift_mm_per_s": -1.71, "quadrupole_coupling_mm_per_s": -1.25, "Vzz_1e21_V_per_m2": 2.86, "asymmetry": 0, "Vzz_axis": "along c"}}}, "structure": {"cell": {"a": 4.187, "c": 25.252}, "sites": [["Au", "6c", 0, 0, 0.393], ["Bi", "6c", 0, 0, 0.2106], ["Sb", "3a", 0, 0, 0]], "relaxed_in": "r²SCAN+rVV10", "starting_structure": "a calculated one from the Alexandria database"}, "ground_state": {"method": "r²SCAN+rVV10", "program": "dft", "energy_above_hull_meV_per_atom": 40, "magnetic_order": "none"}, "notes_on_the_results": {"notes": ["At Sb, a coarser mesh of k-points changes the quadrupole coupling by 0.18 mm/s.", "By Löwdin's projections, Sb's valence shell holds 1.85 s and 3.48 p electrons, of which the p orbital along the axis of Vzz holds 1.12 electrons, and the two across it 1.18 each on average. These counts move charge from anions to cations, so they compare only between sites with like neighbours, and to about 0.03 electron. In our tests an imbalance of under 0.2 electron followed the gradient poorly. In a few test crystals an s electron was worth about −19 mm/s of shift, and a p electron +1."]}, "run_times": {"this_property": ["r²SCAN+rVV10 single point with electric field gradients (5 atoms, 3,200 k-points): 12 s on 16 vCPUs (AMD EPYC).", "r²SCAN+rVV10 single point with electric field gradients (5 atoms, 1,350 k-points): 16 s on 4 vCPUs (AMD EPYC).", "r²SCAN+rVV10 single point (5 atoms, 722 k-points): 17 s on 4 vCPUs (AMD EPYC).", "Together these used 5.4 vCPU-minutes."]}}